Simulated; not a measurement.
{"formula": "BaAu2F12", "space_group": "P-4m2", "property": "dielectric response", "method": {"name": "r²SCAN perturbation theory for the field, and r²SCAN+rVV10 finite displacements for the vibrations, at 0 K", "program": "dft"}, "notes": ["The indices and the reflectance, at normal incidence, hold well below the gap and above the vibrations, and the polarisability is by Clausius and Mossotti's relation. A single permittivity is a mean over directions, and the single index and the reflectance follow from the mean electronic permittivity. The principal indices are listed lowest first, and the birefringence is their spread.", "Tensors have x along a and y in the plane of a and b, and a Born tensor is that of the atom at its site's listed position, with a row for each direction of the field. An element's sites are numbered in the structure's order.", "The listed frequencies are harmonic, at Γ and transverse, with each degenerate set given once. Stability away from Γ wasn't calculated.", "The values leave out spin–orbit coupling.", "The remaining notes are on the crystal's structure and ground state.", "In our tests on compounds of Rh, Ir, Pd, Pt or Au with oxygen or a halogen, the gap in r²SCAN+rVV10 was typically 30 to 50% narrower than HSE06's, which may itself be too wide."], "caution": "Some of these results are doubtful; see the notes after them.", "structure": {"cell": {"a": 6.223, "c": 6.505}, "sites": [["Ba", "1a", 0, 0, 0], ["Au", "2g", 0, 0.5, 0.2818], ["F", "2g", 0, 0.5, 0.5722], ["F", "2g", 0, 0.5, 0.9858], ["F", "8l", 0.2075, 0.2735, 0.2735]], "relaxed_in": "r²SCAN+rVV10", "starting_structure": "a guess, made by putting other elements into another crystal's structure, and relaxing or resizing it with learned potentials"}, "values": {"static_permittivity": null, "electronic_permittivity": 2.47, "ionic_permittivity": null, "refractive_index": 1.57, "principal_refractive_indices": [1.572, 1.572, 1.574], "birefringence": 0.002, "reflectance_below_the_gap": 0.05, "electronic_polarisability_Å3_per_formula_unit": 19.8, "static_permittivity_tensor": null, "electronic_permittivity_tensor": [[2.47, 0, 0], [0, 2.47, 0], [0, 0, 2.48]], "born_charges_e": [{"site": "Ba", "mean": 2.61, "tensor": [[2.63, 0, 0], [0, 2.63, 0], [0, 0, 2.56]]}, {"site": "Au", "mean": 2.76, "tensor": [[2.3, 0, 0], [0, 3.2, 0], [0, 0, 2.78]]}, {"site": "F1", "mean": -0.66, "tensor": [[-0.35, 0, 0], [0, -0.39, 0], [0, 0, -1.25]]}, {"site": "F2", "mean": -0.78, "tensor": [[-0.28, 0, 0], [0, -0.63, 0], [0, 0, -1.42]]}, {"site": "F3", "mean": -0.66, "tensor": [[-0.58, 0.41, 0.04], [0.37, -1.04, -0.26], [-0.01, -0.19, -0.35]]}], "infrared_active_frequencies_cm-1": [28, 54, 86, 102, 112, 194, 216, 227, 237, 249, 266, 279, 299, 589, 592, 630, 639, 648], "permittivity_that_each_adds": null, "other_optical_frequencies_cm-1": [60, 86, 95, 238, 241, 257, 299, 586, 588, 588, 595, 646], "highest_polar_longitudinal_frequency_cm-1": 672}, "ground_state": {"method": "r²SCAN+rVV10", "program": "dft", "energy_above_hull_meV_per_atom": 20, "magnetic_order": "none"}, "notes_on_the_results": {"notes": ["The static permittivity is too unsure to count as a result. It rests on a polar vibration so soft, at 28 cm⁻¹, that a small error in the forces would change it by more than a fifth. As calculated, the static permittivity would be 7.17 in the plane of a and b and 3.64 along c, with a mean of 5.99. The polar vibrations' mean frequency, weighted by what each adds and taken over inverse squares, is only roughly 35 cm⁻¹.", "The lowest optical vibration's kinetic energy is 76% F and 16% Ba, and the highest one's 85% F and 15% Au.", "The stiffness against its softest strain is too small, or too uncertain, to tell whether the structure is mechanically stable.", "The remaining notes are on the crystal's structure and ground state.", "The crystal lies 20 meV per atom above another structure of this formula, one built by analogy with a form of BaSb₂F₁₂, in space group P1."], "on_the_method": {"known_error": "In our tests against measurements, in r²SCAN, electronic permittivities under 5, in transition metals' compounds, were typically 10% off (4 crystals)."}}, "run_times": {"this_property": ["r²SCAN+rVV10 finite-difference Γ-point phonons with their ground state (15 atoms, 54 k-points): 27 s on 16 vCPUs (AMD EPYC).", "r²SCAN DFPT permittivity and Born charges with their ground state (15 atoms, 54 k-points, further k-points of its own for the field's response): 29 s on 16 vCPUs (AMD EPYC).", "Together these used 15 vCPU-minutes."]}}